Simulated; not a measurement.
{"formula": "La2HgC2", "space_group": "C2/c", "property": "plasma frequency and Fermi velocity", "method": {"name": "r²SCAN", "program": "The DFT code and BoltzTraP2 26.3.1", "known_error": "In our tests on 28 metals, its plasma frequencies missed the measured ones by 13% in the median and were mostly too high, most of all in the magnets Fe and FeSn, at 1.7 and 2.6 times the measured."}, "notes": ["BoltzTraP2 interpolated the bands from 16248 irreducible k-points. The sums over the Fermi surface are at 300 K, without spin–orbit coupling. The plasma frequency is Drude's, unscreened. All electrons are taken to have one mean free path λ, which isn't calculated. Correlations that make electrons heavier are left out."], "structure": {"cell": {"a": 16.604, "b": 4.222, "c": 7.119, "beta": 114.87}, "sites": [["La", "8f", 0.1512, 0.1749, 0.0896], ["Hg", "4e", 0, 0.3809, 0.25], ["C", "8f", 0.2259, 0.3671, 0.5139]], "relaxed_in": "r²SCAN", "starting_structure": "a calculated one from the Alexandria database"}, "values": {"plasma_frequency_eV": 2.23, "rms_fermi_velocity_1e5_m_per_s": 3.61, "resistivity_times_mean_free_path_1e-16_ohm_m2": 38.6, "lowest_plasma_frequency_eV": 2.06, "highest_plasma_frequency_eV": 2.36, "resistivity_times_mean_free_path_along_best_axis_1e-16_ohm_m2": 37.2, "resistivity_times_mean_free_path_along_worst_axis_1e-16_ohm_m2": 40.2}, "ground_state": {"method": "r²SCAN", "program": "dft", "energy_above_hull_meV_per_atom": 0, "magnetic_order": "none"}, "notes_on_the_results": {"notes": ["The plasma frequency is 2.36 eV at 7° from c, 2.25 along b and 2.06 at 7° from the normal to the bc plane, with a root mean square of 2.23. On their own k-mesh, these sums have 0.33 states per eV and atom at the Fermi level.", "The resistivity times λ is 37.2 × 10⁻¹⁶ Ω m² along b, 38.4 at 7° from c and 40.2 at 7° from the normal to the bc plane, with a harmonic mean of 38.6."]}, "run_times": {"this_property": ["r²SCAN single point with band energies, 18 runs (10 atoms, 192 k-points): from 18 s (bands at 112 k-points) to 2.3 min (bands at 2,708 k-points) on 16 vCPUs (Intel Xeon), summing to 21 min.", "BoltzTraP2, band interpolation and Boltzmann transport, 4 runs (10 atoms, 4 bands): from 3 s (112 irreducible k-points) to 15 s (1,938 irreducible k-points) on 4 vCPUs (AMD EPYC), summing to 25 s.", "BoltzTraP2, band interpolation and Boltzmann transport, 2 runs (10 atoms, 4 bands): 65 s (5,615 irreducible k-points) and 14 min (16,248 irreducible k-points) on 32 vCPUs.", "Together these used 14 vCPU-hours."]}}